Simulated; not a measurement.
{"guest": "Sn", "face": "Mo(111)", "about": "Sn in place of Mo, from the face inwards. That bears on whether it gathers at the face of a growing film of Mo, or is buried in it. The face was cut from the crystal with a = 3.15 Å.", "method": "Plane-wave PAW DFT in VASP 6.6.1, with its usual datasets at 450 eV. rev-vdW-DF2 made the structures, from the proposals of the learned potential PET-MAD. RPBE, BEEF-vdW and r²SCAN+rVV10 are single points on those, with all lengths scaled to each one's own lattice. The face is an ideal one, in a small cell with no other defect, and energies are electronic unless they say otherwise. The slab is Mo36, 9.7 Å thick with its lowest 9 atoms held, in a cell of 0.52 nm² by 23.5 Å. Its k-mesh is 3×3 for structures and 5×5 for energies, which are extrapolated from a Gaussian smearing of 0.2 eV, and have a dipole correction. The slab's runs have no spin, and each state was tested for a magnet from one start in rev-vdW-DF2. As the clean slab relaxed, an atom moved by 0.34 Å from the ideal cut. Against rev-vdW-DF2's, lengths are +0.9% in RPBE, +0.6% in BEEF-vdW, +0.0% in r²SCAN+rVV10. The guest is counted from solid α-Sn, and the atom that it replaces from solid Mo.", "search": "One Mo atom was replaced in each of 4 of its planes. At each site, PET-MAD relaxed 32 starts up to 1.5 Å off the site, and DFT the lowest one or two that stayed within 2.4 Å of it and left the other atoms on theirs. Any structure in which whole planes of the film had slid was set aside, even if lower, since these values are for the unfaulted film. The guest may be lower between the atoms, on top of the face, or where a neighbour has filled the site, none of which is sought here, and nor is any barrier.", "known_errors": ["Our check against measurements, mostly quoted ones, had only lone atoms in pure metals, with no halogen and only two on a lattice site. It added the interstitials' zero-point energies. For the deepest H's energy against the enthalpy of solution in the bulk, in 14 cases (H), rev-vdW-DF2 was off by a mean 0.11 eV (24% of their mean size), and by 21% in the changes between them, which met our mark. The first figure is 42% in RPBE, 52% in BEEF-vdW and 23% in r²SCAN+rVV10. For the face's state against the deepest, beside the enthalpy of segregation, in 15 cases (C, S, Si and H), rev-vdW-DF2 was off by a mean 0.29 eV (23% of their mean size), and by 56% in the changes between them, which missed our mark. The first figure is 25% in RPBE, 25% in BEEF-vdW and 30% in r²SCAN+rVV10. Those on a lattice site were off by 0.70 eV (50%) and 0.75 eV (79%), against measurements that we had marked beforehand as weak.", "In random samples, the differences between a case's states and tops moved by a mean 0.01 eV (1% of their mean size) and at most 0.10 eV, in 174 cases, with two more k-points each way in rev-vdW-DF2. Lone atoms' formation energies then moved by a mean 0.01 eV (1% of their mean size) and at most 0.14 eV, in 171 cases. The Bader charges' grid wasn't tested.", "Our DFT code, a second code with its own datasets, differed on the energies between states and tops by a mean 0.02 eV (1% of their mean size) and at most 0.14 eV, in 122 cases, and in r²SCAN+rVV10 by a mean 0.02 eV (1% of their mean size) and at most 0.15 eV, in 122 cases. It didn't repeat the formation energies.", "On lattice sites, a larger slab moved those differences in rev-vdW-DF2 by a mean 0.11 eV (13% of their mean size) and at most 0.53 eV, in 18 cases, and the formation energies by a mean 0.09 eV (5% of their mean size) and at most 0.59 eV, in 20 cases.", "Between the atoms, a larger slab moved those differences in rev-vdW-DF2 by a mean 0.08 eV (4% of their mean size) and at most 0.37 eV, in 9 cases, and the formation energies by a mean 0.05 eV (4% of their mean size) and at most 0.20 eV, in 9 cases.", "With three times the starts, on the same potential, 1 of 119 states and 1 of 15 tops were new or over 0.05 eV lower."], "sites": [{"site_under_the_outermost_atoms_Å": 0.0, "the_guest_lies": "in the site", "formation_energy_eV": {"rev-vdW-DF2": -1.88, "RPBE": -1.66, "BEEF-vdW": -1.79, "r²SCAN+rVV10": -1.94, "range": "0.28 eV, 15% of their mean size", "signs": "agree"}, "energy_over_that_at_5.2_Å_eV": {"rev-vdW-DF2": -2.97, "RPBE": -2.85, "BEEF-vdW": -2.9, "r²SCAN+rVV10": -2.95, "range": "0.12 eV, 4% of their mean size", "signs": "agree"}, "in_rev-vdW-DF2": {"move_off_the_site_Å": 0.47, "height_over_the_clean_face's_outermost_atoms_Å": 0.47, "nearest_neighbours_Å": {"Mo": [2.89, 2.89, 2.9, 2.92, 3.2, 3.2, 3.2]}, "bader_charge_e": -0.12, "largest_move_of_a_film_atom_Å": 0.07, "it_and_its_neighbours_Å": "Sn 0.00 0.00 0.47; Mo -2.63 0.00 -0.73; Mo 1.32 -2.28 -0.73; Mo 1.32 2.28 -0.73; Mo 0.00 0.00 -2.45; Mo -1.26 -2.18 -1.51; Mo -1.26 2.18 -1.51; Mo 2.52 0.00 -1.51"}}, {"site_under_the_outermost_atoms_Å": 0.7, "the_guest_lies": "in the site", "formation_energy_eV": {"rev-vdW-DF2": -0.58, "RPBE": -0.43, "BEEF-vdW": -0.5, "r²SCAN+rVV10": -0.68, "range": "0.25 eV, 46% of their mean size", "signs": "agree"}, "energy_over_that_at_5.2_Å_eV": {"rev-vdW-DF2": -1.67, "RPBE": -1.62, "BEEF-vdW": -1.61, "r²SCAN+rVV10": -1.69, "range": "0.08 eV, 5% of their mean size", "signs": "agree"}, "in_rev-vdW-DF2": {"move_off_the_site_Å": 0.51, "height_over_the_clean_face's_outermost_atoms_Å": -0.21, "nearest_neighbours_Å": {"Mo": [2.78, 2.78, 2.78, 2.87, 2.87, 2.87, 3.17, 3.39, 3.39, 3.39]}, "bader_charge_e": -0.24, "largest_move_of_a_film_atom_Å": 0.2, "it_and_its_neighbours_Å": "Sn 0.00 0.00 -0.21; Mo -1.39 2.40 0.01; Mo -1.39 -2.40 0.01; Mo 2.78 0.00 0.01; Mo 1.28 2.22 -1.49; Mo 1.28 -2.23 -1.49; Mo -2.57 0.00 -1.49; Mo 0.00 0.00 -3.38; Mo -1.27 2.21 -2.46; Mo 2.55 0.00 -2.46; Mo -1.27 -2.21 -2.46"}}, {"site_under_the_outermost_atoms_Å": 2.5, "the_guest_lies": "in the site", "formation_energy_eV": {"rev-vdW-DF2": 1.27, "RPBE": 1.37, "BEEF-vdW": 1.3, "r²SCAN+rVV10": 1.19, "range": "0.18 eV, 14% of their mean size", "signs": "agree"}, "energy_over_that_at_5.2_Å_eV": {"rev-vdW-DF2": 0.18, "RPBE": 0.18, "BEEF-vdW": 0.19, "r²SCAN+rVV10": 0.18, "range": "0.01 eV, 5% of their mean size", "signs": "agree"}, "in_rev-vdW-DF2": {"move_off_the_site_Å": 0.01, "height_over_the_clean_face's_outermost_atoms_Å": -2.46, "nearest_neighbours_Å": {"Mo": [2.69, 2.78, 2.79, 2.79, 2.79, 2.86, 2.86, 2.86, 3.08, 3.08, 3.08, 3.12, 3.12, 3.12]}, "bader_charge_e": -0.06, "largest_move_of_a_film_atom_Å": 0.22, "it_and_its_neighbours_Å": "Sn 0.00 0.00 -2.46; Mo 0.00 0.00 0.22; Mo 0.00 0.00 -5.24; Mo -2.64 0.00 -3.36; Mo 1.32 -2.29 -3.36; Mo 1.32 2.29 -3.36; Mo -1.32 2.28 -1.35; Mo -1.32 -2.28 -1.35; Mo 2.64 0.00 -1.35; Mo 1.26 -2.18 -0.68; Mo 1.26 2.18 -0.68; Mo -2.52 0.00 -0.68; Mo -1.28 2.22 -4.24; Mo 2.57 0.00 -4.24; Mo -1.28 -2.22 -4.24"}}, {"site_under_the_outermost_atoms_Å": 5.2, "the_guest_lies": "in the site", "formation_energy_eV": {"rev-vdW-DF2": 1.09, "RPBE": 1.19, "BEEF-vdW": 1.11, "r²SCAN+rVV10": 1.02, "range": "0.17 eV, 15% of their mean size", "signs": "agree"}, "in_rev-vdW-DF2": {"move_off_the_site_Å": 0.11, "height_over_the_clean_face's_outermost_atoms_Å": -5.08, "nearest_neighbours_Å": {"Mo": [2.75, 2.78, 2.79, 2.79, 2.79, 2.81, 2.81, 2.81, 3.12, 3.12, 3.12, 3.25, 3.25, 3.25]}, "bader_charge_e": -0.18, "largest_move_of_a_film_atom_Å": 0.15, "it_and_its_neighbours_Å": "Sn 0.00 0.00 -5.08; Mo 0.00 0.00 -7.84; Mo 0.00 0.00 -2.30; Mo -1.33 -2.30 -4.21; Mo -1.33 2.30 -4.21; Mo 2.66 0.00 -4.21; Mo 1.31 -2.26 -6.13; Mo -2.61 0.00 -6.13; Mo 1.31 2.26 -6.13; Mo -2.56 0.00 -3.29; Mo 1.28 -2.22 -3.29; Mo 1.28 2.22 -3.29; Mo -1.29 -2.23 -7.06; Mo -1.29 2.23 -7.06; Mo 2.57 0.00 -7.06"}}], "run_times": ["rev-vdW-DF2 single points on a crystal at several volumes in VASP, 2 runs (1 to 2 atoms): 353 to 444 s each on 16 vCPUs (AMD EPYC).", "RPBE single points on a crystal at several volumes in VASP, 2 runs (1 to 2 atoms): 25 to 39 s each on 16 vCPUs (AMD EPYC, Intel Xeon).", "BEEF-vdW single points on a crystal at several volumes in VASP, 2 runs (1 to 2 atoms): 406 to 420 s each on 16 vCPUs (AMD EPYC, Intel Xeon).", "r²SCAN+rVV10 single points on a crystal at several volumes in VASP, 2 runs (1 to 2 atoms): 94 to 303 s each on 16 vCPUs (AMD EPYC).", "a search with the learned potential PET-MAD, 5 runs (36 atoms): 20 to 39 s each on 16 vCPUs (AMD EPYC, Intel Xeon).", "rev-vdW-DF2 relaxation of a slab in VASP, with the learned potential PET-MAD choosing the steps, 6 runs (36 atoms): 427 to 1,137 s each on 16 vCPUs (AMD EPYC, Intel Xeon).", "rev-vdW-DF2 single point on a slab in VASP, with Bader's charges by critic2, 5 runs (36 atoms): 460 to 666 s each on 16 vCPUs (AMD EPYC, Intel Xeon).", "RPBE, BEEF-vdW and r²SCAN+rVV10 single points on a slab in VASP, 5 runs (36 atoms): 1,402 to 2,807 s each on 16 vCPUs (AMD EPYC, Intel Xeon).", "rev-vdW-DF2 test for spin in VASP, 5 runs (36 atoms): 1,160 to 4,417 s each on 16 vCPUs (AMD EPYC, Intel Xeon)."]}